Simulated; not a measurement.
{"formula": "CuAuSe4", "space_group": "P2_1/m", "property": "doping limits", "method": {"name": "r²SCAN supercells of the charged native defects, at one k-point, corrected for their size, and set against HSE06's band edges", "program": "VASP 6.6.1, with our DFT code for the band edges and the permittivity, and pydefect 0.10.1 for the correction", "known_error": "Where two crystals' limits differed by 0.75 eV or more, the one with the lower value had reached the higher measured carrier density in 26 of 26 p-type pairs, mostly against three oxides, and 36 of 47 n-type ones, and in wide gaps the limits can be too hopeful by 0.7 eV or more."}, "notes": ["A limit is the Fermi level at which the first of these native defects costs nothing, and says nothing of whether a dopant dissolves or is shallow.", "The remaining notes are on the crystal's structure and ground state.", "r²SCAN puts Cu's and Ag's filled d levels too high, so such a compound's gap is typically 0.6 to 1.1 eV too narrow, and can close."], "structure": {"cell": {"a": 4.488, "b": 7.453, "c": 8.124, "beta": 93.62}, "sites": [["Cu", "2e", 0.4605, 0.25, 0.3385], ["Au", "2a", 0, 0, 0], ["Se", "2e", 0.5676, 0.25, 0.632], ["Se", "2e", 0.6541, 0.25, 0.0675], ["Se", "4f", 0.1038, 0.4995, 0.3054]], "relaxed_in": "r²SCAN", "starting_structure": "a measured one from the Crystallography Open Database"}, "values": {"host_band_gap_eV": 0.48, "p_type_limit_above_valence_band_eV": -0.36, "n_type_limit_below_conduction_band_eV": -0.28, "growth_for_these_limits": "the best for each doping"}, "ground_state": {"method": "r²SCAN", "program": "our DFT code", "energy_above_hull_meV_per_atom": 0, "magnetic_order": "none"}, "notes_on_the_results": {"notes": ["The limits are from vacancies of Cu, Au and Se; the vacancy of a whole Se₃ group; interstitial Cu, Au and Se; the antisites Cu on Au, Cu on Se, Au on Cu, Au on Se, Se on Cu and Se on Au. Net charges are in brackets, with any spin. The elements' usual charges are no guide here, so each is taken with its electrons paired at growing charges of both signs, up to one that is too great for it, and beyond 4 only as far as its ions' full charges lead. Unpaired electrons are tried where one of those states has a level for them. A listed state needn't be the defect's stable one anywhere in the gap, and at a high charge may include carriers that the host traps beside it. A defect that rebuilds its bonds in a way that wasn't calculated may cost less, which would make a limit too hopeful. No group was calculated as an interstitial. The supercell has 48 atoms, and its images lie 11.0 Å apart. There, at one mean-value k-point, away from Γ, VASP relaxed 175 defect structures with PBEsol, and then, with r²SCAN, each defect's best at each charge that it held. A relaxation stops, often at its first step in the second functional, once it is predicted to gain under 4 meV more in the first or 8 meV in the second, and that gain is counted. One that runs out of steps may have up to 50 meV left. The size correction (after Kumagai and Oba) uses a static permittivity of 12 to 22 by axis.", "Aligned by the mean electrostatic potential, HSE06's valence-band top lies 0.36 eV below r²SCAN's, and its conduction-band bottom 0.02 eV above r²SCAN's, whose gap is 0.10 eV with the supercell's settings. These values leave out spin–orbit coupling, which widens the ground state's gap by 0.02 eV. The chemical potentials are bounded by the crystal's competing phases, calculated in our DFT code with r²SCAN at 0 K. Any lower form of its own formula is ignored.", "p-type limit: −0.36 eV, counted from the valence-band top into the gap, and so inside the band. Only with the Fermi level there would interstitial Cu (+) cost nothing. This is in the growth that favours p-type doping most, with chemical potentials, counted from the elements at 0 K, of −0.44 eV for Cu, −0.26 eV for Au and 0.00 eV for Se, in equilibrium with elemental Se and solid AuSe from the Materials Project.", "In that growth, with the Fermi level at the valence-band top, the formation energies, in the order in which the donors would pin it, are 0.36 eV for interstitial Cu (+), 0.90 eV for interstitial Au (+), 0.93 eV for Au on Se (+), 1.05 eV for Se on Cu (+), 2.19 eV for interstitial Se (2+), 1.66 eV for Se on Au (+), 1.89 eV for interstitial Se (+, spin 1/2), 2.14 eV for Cu on Se (+) and 2.36 eV for the Se vacancy (+, spin 1/2). Where a defect costs more at a greater charge, by these energies it never takes that charge with the Fermi level in the gap. Interstitial Cu (+) has 4 Se at 2.35 to 2.69 Å and 2 Au at 2.75 Å.", "n-type limit: −0.28 eV, counted from the conduction-band bottom into the gap, and so inside the band. Only with the Fermi level there would the Cu vacancy (−) cost nothing. By HSE06's edges that is too near the edge to tell whether n-type doping is hindered. This is in the growth that favours n-type doping most, with chemical potentials, counted from the elements at 0 K, of −0.39 eV for Cu, −0.25 eV for Au and −0.01 eV for Se, in equilibrium with solid AuSe from the Materials Project and solid CuSe from our own calculations. The limit depends on how stable solid CuSe really is, for which only a predicted structure was used.", "In that growth, with the Fermi level at the conduction-band bottom, the formation energies, in the order in which the acceptors would pin it, are 0.28 eV for the Cu vacancy (−), 0.57 eV for Cu on Au (−, spin 1/2), 1.36 eV for Cu on Au (2−), 3.14 eV for the Se vacancy (4−), 2.46 eV for the Au vacancy (3−), 2.54 eV for the Se vacancy (3−, spin 1/2), 1.76 eV for the Se vacancy (2−), 1.76 eV for the Au vacancy (2−, spin 1/2), 2.65 eV for Cu on Se (3−), 2.67 eV for Au on Se (3−), 3.63 eV for Cu on Se (4−, spin 1/2), 3.64 eV for Au on Se (4−, spin 1/2), 1.01 eV for Se on Au (−), 2.05 eV for Au on Se (2−, spin 1/2), 2.06 eV for Cu on Se (2−, spin 1/2), 3.55 eV for interstitial Se (3−, spin 1/2), 1.28 eV for Se on Cu (−), 1.34 eV for Au on Se (−), 5.42 eV for interstitial Se (4−), 1.38 eV for the Au vacancy (−), 2.85 eV for the Se₃ vacancy (2−), 1.48 eV for the Se vacancy (−, spin 1/2), 1.62 eV for Cu on Se (−), 3.44 eV for interstitial Se (2−), 2.06 eV for interstitial Cu (−) and 2.89 eV for interstitial Au (−). Where a defect costs more at a greater charge, by these energies it never takes that charge with the Fermi level in the gap. Around the Cu vacancy (−), its 4 nearest Se (at first 2.40 to 2.46 Å away) move about 0.05 Å outwards.", "The Cu vacancy (+), the Au vacancy (+), the Se vacancy (2+), the Se vacancy (4+), the Se vacancy (3+), the Se₃ vacancy (2+), the Se₃ vacancy (+), interstitial Cu (3+), interstitial Cu (2+), interstitial Au (3+), interstitial Au (2+), interstitial Se (4+), interstitial Se (3+), Cu on Au (2+), Cu on Au (+), Cu on Se (3+), Cu on Se (2+), Au on Cu (2+), Au on Cu (+), Au on Se (3+), Au on Se (2+), Se on Cu (3+), Se on Cu (2+), Se on Au (3+) and Se on Au (2+) are left out, since each doesn't hold that charge here, and takes electrons from the valence band or from distant atoms. The Cu vacancy (3−), the Cu vacancy (2−), the Au vacancy (4−), the Se vacancy (5−), the Se₃ vacancy (4−), the Se₃ vacancy (3−), interstitial Cu (3−), interstitial Cu (2−), interstitial Au (3−), interstitial Au (2−), Cu on Au (4−), Cu on Au (3−), Au on Cu (2−), Au on Cu (−), Se on Cu (3−), Se on Cu (2−), Se on Au (3−) and Se on Au (2−) are left out, since each doesn't hold that charge here, and gives electrons to the conduction band or to distant atoms. Whether a defect holds a charge was tested only in PBEsol or r²SCAN, so a state that is left out might be held with the Fermi level between r²SCAN's band edge and HSE06's. The p-type limit lies beyond r²SCAN's own band edge, so such a state could pin the Fermi level sooner. A hole or an electron in a wide orbital that is made of a band's own states is taken to move with that band's edge from r²SCAN to HSE06. The formation energies above include that change, which is 1.09 eV for the Se vacancy (+, spin 1/2), 0.72 eV for interstitial Se (2+), 0.36 eV for interstitial Se (+, spin 1/2), 0.72 eV for Cu on Se (+), 0.72 eV for Se on Au (+), 0.04 eV for interstitial Cu (−), 0.04 eV for interstitial Au (−), 0.04 eV for interstitial Se (4−), 0.02 eV for interstitial Se (3−, spin 1/2), 0.04 eV for Cu on Au (2−), 0.04 eV for Cu on Se (3−), 0.04 eV for Cu on Se (4−, spin 1/2), 0.04 eV for Au on Se (3−), 0.02 eV for Au on Se (2−, spin 1/2) and 0.04 eV for Au on Se (4−, spin 1/2)."]}, "run_times": {"this_property": ["Our DFT code, r²SCAN single point (12 atoms, 45 k-points): 13 s on 4 vCPUs (Intel Xeon).", "Our DFT code, HSE06 single point with band energies (12 atoms, 54 k-points, bands at 8 k-points): 5.4 min on 16 vCPUs (Intel Xeon).", "Our DFT code, HSE06 single point (12 atoms, 54 k-points): 2.1 min on 16 vCPUs (Intel Xeon).", "Our DFT code, r²SCAN single point with band energies (12 atoms, 72 k-points, bands at 4 k-points): 19 s on 4 vCPUs (Intel Xeon).", "Our DFT code, r²SCAN DFPT Γ-point phonons, permittivity and Born charges with their ground state (12 atoms, 160 k-points, further k-points of its own for the field's response): 6.1 min on 16 vCPUs (AMD EPYC).", "pydefect, finite-size charge corrections, 213 runs: 1 to 5 s each on 4 vCPUs, summing to 8.9 min.", "Its runs, timed or not, include those on the perfect crystal, and any on an element, but not those behind its hull of competing phases."]}}